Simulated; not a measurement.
{"material": "monolayer ZrNCl on Ir(100)", "family": "contacts to monolayer semiconductors", "design": {"channel": "ZrNCl", "contact": "Ir", "face": "(100)"}, "system": "monolayer ZrNCl on Ir(100)", "channel": "ZrNCl", "contact": "Ir", "contact_structure": "fcc", "contact_face": "(100)", "method": "One unstrained sheet on a slab of the contact, relaxed in r²SCAN+rVV10 by our DFT code, with 0.1 eV of Gaussian smearing, from a structure that the learned potential PET-MAD had chosen and relaxed. The free sheet's HSE06 band edges, with spin–orbit shifts from r²SCAN in VASP, are placed by the electrostatic potential at the sheet's innermost atoms. The values are the cells' weighted mean.", "check_against_measurements": {"summary": "Against published spectra of 18 monolayers on clean conductors (such as those of Bruix et al.), hole barriers were 0.20 eV off (root mean square, and 0.64 at worst), and the change from one channel to another 0.13 eV off, while three monolayer transistors' electron barriers (Xing et al. and Liu et al.) were 0.16 to 0.63 eV under the calculated ones. The change from one contact to another is much less sure: in those spectra it was 0.23 eV off, no better than predicting no change (0.20), and in devices, mostly of thicker flakes that were calculated as one sheet, it was 0.34 eV off against 0.42, a gain that rests on one laboratory's series, with only 5 of 14 large calculated changes measured at half their size or more. One more measured contact gave no result, as its relaxation didn't settle. A later comparison, with one spectrum each of MoSSe, WSSe, PtTe₂, phosphorene, arsenene and PbI₂ (such as that of Sakano et al.), was worse: their hole barriers were 0.38 eV off (0.73 for phosphorene), and a change of channel 0.41 eV, against 0.73 for predicting none. Beyond those, only the dichalcogenides of Mo and W, PtSe₂, InSe and GaSe were compared. The other properties, the metallic compounds and most of the other contacts weren't.", "properties": {"electron barrier": {"bar": "missed, with an error of 0.23 eV in a change of contact in spectra, against 0.20 for predicting no change, though it met the bar in devices and, over all the spectra, for a change of channel", "least_change_taken_as_resolved": "0.45 eV"}, "hole barrier": {"bar": "missed, with an error of 0.23 eV in a change of contact in spectra, against 0.20 for predicting no change, though it met the bar in devices and, over all the spectra, for a change of channel", "least_change_taken_as_resolved": "0.45 eV"}}, "failed": {"a barrier's change between two contacts, against spectra": "an error in a change of 0.23 eV, against a bar of 0.40 and 0.20 for predicting no change, though it beat that against devices"}}, "limits": "This is an ideal, clean and static contact to an undoped sheet, unlike a metal that is evaporated straight onto one. The free sheet's edges are moved rigidly, which leaves out the contact's screening of the gap and the mixing of their states. Barriers read from transistors can be far lower. Only pure Fe, Co and Ni have spin, and no charge density wave is looked for, though a contact's free top layer can relax into one. The sheet can shift one thin slab's work function by up to about 0.3 eV.", "definitions": "The electron barrier is the sheet's conduction edge less the Fermi level, and the hole barrier the Fermi level less its valence edge. The spacing is between the two facing planes of atoms. The work of separation parts the two without letting either relax.", "free_sheet": {"structure": "β", "lattice_A": [3.604, 3.604], "ionisation_energy_eV": 7.379, "electron_affinity_eV": 4.498}, "values": {"electron_barrier_eV": 0.453, "hole_barrier_eV": 2.428, "work_function_of_slab_underside_eV": 5.736, "vacuum_level_change_on_adding_sheet_eV": -0.765, "rigid_work_of_separation_J_per_m2": 0.413, "spacing_between_outer_planes_A": 3.148}, "cells": [{"contact_thickness": "5 planes", "contact_strains": [0.0298, -0.0091], "area_A2": 112.46, "weight": 0.5, "values": {"electron_barrier_eV": 0.486, "hole_barrier_eV": 2.396, "work_function_of_slab_underside_eV": 5.743, "vacuum_level_change_on_adding_sheet_eV": -0.74, "rigid_work_of_separation_J_per_m2": 0.408, "spacing_between_outer_planes_A": 3.172}, "largest_force_eV_per_A": 0.01, "structure_from_learned_potential": {"cell_A": [[0.0, 6.242, 0.0], [-18.018, 0.0, 0.0], [0.0, 0.0, 30.928]], "symbols": ["Zr", "Zr", "N", "N", "Cl", "Cl", "Zr", "Zr", "N", "N", "Cl", "Cl", "Zr", "Zr", "N", "N", "Cl", "Cl", "Zr", "Zr", "N", "N", "Cl", "Cl", "Zr", "Zr", "N", "N", "Cl", "Cl", "Zr", "Zr", "N", "N", "Cl", "Cl", "Zr", "Zr", "N", "N", "Cl", "Cl", "Zr", "Zr", "N", "N", "Cl", "Cl", "Zr", "Zr", "N", "N", "Cl", "Cl", "Zr", "Zr", "N", "N", "Cl", "Cl", "Ir", "Ir", "Ir", "Ir", "Ir", "Ir", "Ir", "Ir", "Ir", "Ir", "Ir", "Ir", "Ir", "Ir", "Ir", "Ir", "Ir", "Ir", "Ir", "Ir", "Ir", "Ir", "Ir", "Ir", "Ir", "Ir", "Ir", "Ir", "Ir", "Ir", "Ir", "Ir", "Ir", "Ir", "Ir", "Ir", "Ir", "Ir", "Ir", "Ir", "Ir", "Ir", "Ir", "Ir", "Ir", "Ir", "Ir", "Ir", "Ir", "Ir", "Ir", "Ir", "Ir", "Ir", "Ir", "Ir", "Ir", "Ir", "Ir", "Ir", "Ir", "Ir", "Ir", "Ir", "Ir", "Ir", "Ir", "Ir", "Ir", "Ir", "Ir", "Ir", "Ir", "Ir", "Ir"], "positions_A": [[-15.024, 5.34, 22.114], [-13.216, 6.372, 19.509], [-15.024, 5.34, 19.93], [-13.22, 6.372, 21.663], [-15.029, 7.419, 23.917], [-15.028, 7.42, 17.642], [-16.822, 8.465, 22.109], [-15.017, 9.501, 19.499], [-16.82, 8.464, 19.925], [-15.02, 9.5, 21.656], [-16.828, 10.546, 23.912], [-16.817, 10.53, 17.636], [-11.418, 5.33, 22.128], [-9.615, 6.37, 19.518], [-11.416, 5.328, 19.95], [-9.613, 6.368, 21.673], [-11.423, 7.409, 23.927], [-11.416, 7.41, 17.693], [-13.222, 8.454, 22.121], [-11.416, 9.491, 19.516], [-13.222, 8.451, 19.939], [-11.418, 9.488, 21.67], [-13.228, 10.534, 23.923], [-13.216, 10.538, 17.688], [-7.806, 5.334, 22.126], [-6.012, 6.379, 19.506], [-7.809, 5.333, 19.948], [-6.006, 6.379, 21.66], [-7.807, 7.412, 23.925], [-7.816, 7.415, 17.696], [-9.612, 8.452, 22.129], [-7.813, 9.494, 19.514], [-9.613, 8.451, 19.952], [-7.808, 9.492, 21.668], [-9.615, 10.528, 23.928], [-9.616, 10.531, 17.686], [-4.199, 5.348, 22.109], [-2.402, 6.391, 19.487], [-4.201, 5.35, 19.925], [-2.4, 6.391, 21.645], [-4.201, 7.427, 23.912], [-4.196, 7.434, 17.637], [-6.001, 8.462, 22.117], [-4.209, 9.51, 19.494], [-6.002, 8.459, 19.936], [-4.203, 9.509, 21.65], [-6.002, 10.541, 23.918], [-6.014, 10.542, 17.685], [-0.602, 5.348, 22.105], [1.198, 6.386, 19.491], [-0.602, 5.345, 19.919], [1.197, 6.385, 21.65], [-0.607, 7.429, 23.909], [-0.6, 7.428, 17.657], [-2.401, 8.471, 22.104], [-0.601, 9.507, 19.488], [-2.404, 8.473, 19.918], [-0.602, 9.509, 21.646], [-2.403, 10.551, 23.908], [-2.404, 10.569, 17.636], [-2.399, 5.0, 14.504], [-1.2, 2.498, 14.488], [0.001, -0.004, 14.489], [-4.801, 3.745, 14.486], [-3.593, 1.251, 14.505], [-8.402, 4.997, 14.484], [-7.203, 2.501, 14.483], [-6.005, 0.001, 14.481], [-10.814, 3.741, 14.485], [-9.608, 1.249, 14.483], [-14.416, 4.992, 14.485], [-13.212, 2.493, 14.481], [-12.013, -0.006, 14.485], [-16.816, 3.738, 14.506], [-15.622, 1.246, 14.505], [-1.802, 0.624, 12.681], [-0.601, 4.369, 12.681], [-17.418, 1.872, 12.681], [-4.204, 5.618, 12.681], [-3.003, 3.121, 12.681], [-7.808, 0.624, 12.681], [-6.607, 4.369, 12.681], [-5.406, 1.872, 12.681], [-10.21, 5.618, 12.681], [-9.009, 3.121, 12.681], [-13.814, 0.624, 12.681], [-12.613, 4.369, 12.681], [-11.412, 1.872, 12.681], [-16.216, 5.618, 12.681], [-15.015, 3.121, 12.681], [-1.201, 2.497, 10.742], [0.0, 0.0, 10.742], [-16.817, 3.745, 10.742], [-3.604, 1.248, 10.742], [-2.402, 4.993, 10.742], [-7.207, 2.497, 10.742], [-6.006, 0.0, 10.742], [-4.805, 3.745, 10.742], [-9.61, 1.248, 10.742], [-8.408, 4.993, 10.742], [-13.213, 2.497, 10.742], [-12.012, 0.0, 10.742], [-10.811, 3.745, 10.742], [-15.616, 1.248, 10.742], [-14.415, 4.993, 10.742], [-0.601, 4.369, 8.804], [-17.418, 1.872, 8.804], [-16.216, 5.618, 8.804], [-3.003, 3.121, 8.804], [-1.802, 0.624, 8.804], [-6.607, 4.369, 8.804], [-5.406, 1.872, 8.804], [-4.204, 5.618, 8.804], [-9.009, 3.121, 8.804], [-7.808, 0.624, 8.804], [-12.613, 4.369, 8.804], [-11.412, 1.872, 8.804], [-10.21, 5.618, 8.804], [-15.015, 3.121, 8.804], [-13.814, 0.624, 8.804], [0.0, 0.0, 7.0], [-16.817, 3.745, 7.0], [-15.616, 1.248, 7.0], [-2.402, 4.993, 7.0], [-1.201, 2.497, 7.0], [-6.006, 0.0, 7.0], [-4.805, 3.745, 7.0], [-3.604, 1.248, 7.0], [-8.408, 4.993, 7.0], [-7.207, 2.497, 7.0], [-12.012, 0.0, 7.0], [-10.811, 3.745, 7.0], [-9.61, 1.248, 7.0], [-14.415, 4.993, 7.0], [-13.213, 2.497, 7.0]]}, "structure_after_dft": {"cell_A": [[0.0, 6.242, 0.0], [-18.018, 0.0, 0.0], [0.0, 0.0, 30.928]], "symbols": ["Zr", "Zr", "N", "N", "Cl", "Cl", "Zr", "Zr", "N", "N", "Cl", "Cl", "Zr", "Zr", "N", "N", "Cl", "Cl", "Zr", "Zr", "N", "N", "Cl", "Cl", "Zr", "Zr", "N", "N", "Cl", "Cl", "Zr", "Zr", "N", "N", "Cl", "Cl", "Zr", "Zr", "N", "N", "Cl", "Cl", "Zr", "Zr", "N", "N", "Cl", "Cl", "Zr", "Zr", "N", "N", "Cl", "Cl", "Zr", "Zr", "N", "N", "Cl", "Cl", "Ir", "Ir", "Ir", "Ir", "Ir", "Ir", "Ir", "Ir", "Ir", "Ir", "Ir", "Ir", "Ir", "Ir", "Ir", "Ir", "Ir", "Ir", "Ir", "Ir", "Ir", "Ir", "Ir", "Ir", "Ir", "Ir", "Ir", "Ir", "Ir", "Ir", "Ir", "Ir", "Ir", "Ir", "Ir", "Ir", "Ir", "Ir", "Ir", "Ir", "Ir", "Ir", "Ir", "Ir", "Ir", "Ir", "Ir", "Ir", "Ir", "Ir", "Ir", "Ir", "Ir", "Ir", "Ir", "Ir", "Ir", "Ir", "Ir", "Ir", "Ir", "Ir", "Ir", "Ir", "Ir", "Ir", "Ir", "Ir", "Ir", "Ir", "Ir", "Ir", "Ir", "Ir", "Ir"], "positions_A": [[-15.02, 5.338, 22.079], [-13.215, 6.375, 19.46], [-15.021, 5.339, 19.908], [-13.217, 6.376, 21.626], [-15.019, 7.419, 23.883], [-15.025, 7.419, 17.642], [-16.82, 8.461, 22.078], [-15.017, 9.5, 19.457], [-16.819, 8.461, 19.909], [-15.018, 9.5, 21.625], [-16.82, 10.542, 23.882], [-16.82, 10.533, 17.64], [-11.415, 5.336, 22.082], [-9.613, 6.377, 19.462], [-11.414, 5.334, 19.915], [-9.612, 6.376, 21.628], [-11.416, 7.416, 23.884], [-11.416, 7.411, 17.66], [-13.218, 8.457, 22.08], [-11.415, 9.496, 19.462], [-13.219, 8.455, 19.911], [-11.416, 9.496, 21.628], [-13.218, 10.538, 23.884], [-13.222, 10.537, 17.658], [-7.809, 5.337, 22.081], [-6.009, 6.379, 19.46], [-7.81, 5.337, 19.912], [-6.008, 6.379, 21.626], [-7.809, 7.418, 23.884], [-7.809, 7.423, 17.661], [-9.612, 8.457, 22.082], [-7.81, 9.497, 19.461], [-9.613, 8.458, 19.914], [-7.809, 9.497, 21.627], [-9.612, 10.537, 23.884], [-9.612, 10.539, 17.656], [-4.204, 5.342, 22.078], [-2.402, 6.383, 19.455], [-4.203, 5.344, 19.909], [-2.402, 6.383, 21.622], [-4.204, 7.421, 23.881], [-4.197, 7.424, 17.642], [-6.006, 8.46, 22.079], [-4.206, 9.504, 19.457], [-6.004, 8.459, 19.911], [-4.205, 9.504, 21.624], [-6.006, 10.54, 23.883], [-6.002, 10.541, 17.658], [-0.602, 5.341, 22.077], [1.198, 6.382, 19.457], [-0.601, 5.339, 19.906], [1.198, 6.381, 21.624], [-0.603, 7.422, 23.882], [-0.602, 7.42, 17.649], [-2.403, 8.463, 22.077], [-0.601, 9.502, 19.456], [-2.404, 8.464, 19.906], [-0.602, 9.502, 21.623], [-2.403, 10.543, 23.881], [-2.402, 10.551, 17.643], [-2.403, 4.998, 14.486], [-1.203, 2.499, 14.475], [0.001, -0.003, 14.476], [-4.804, 3.745, 14.476], [-3.6, 1.25, 14.488], [-8.403, 4.996, 14.476], [-7.207, 2.5, 14.476], [-6.01, 0.002, 14.472], [-10.816, 3.742, 14.477], [-9.609, 1.249, 14.474], [-14.415, 4.994, 14.475], [-13.21, 2.495, 14.472], [-12.013, -0.004, 14.477], [-16.817, 3.741, 14.489], [-15.62, 1.247, 14.488], [-1.802, 0.624, 12.686], [-0.601, 4.369, 12.686], [-17.418, 1.872, 12.686], [-4.204, 5.618, 12.686], [-3.003, 3.121, 12.686], [-7.808, 0.624, 12.686], [-6.607, 4.369, 12.686], [-5.406, 1.872, 12.686], [-10.21, 5.618, 12.686], [-9.009, 3.121, 12.686], [-13.814, 0.624, 12.686], [-12.613, 4.369, 12.686], [-11.412, 1.872, 12.686], [-16.216, 5.618, 12.686], [-15.015, 3.121, 12.686], [-1.201, 2.497, 10.763], [0.0, 0.0, 10.763], [-16.817, 3.745, 10.763], [-3.604, 1.248, 10.763], [-2.402, 4.993, 10.763], [-7.207, 2.497, 10.763], [-6.006, 0.0, 10.763], [-4.805, 3.745, 10.763], [-9.61, 1.248, 10.763], [-8.408, 4.993, 10.763], [-13.213, 2.497, 10.763], [-12.012, 0.0, 10.763], [-10.811, 3.745, 10.763], [-15.616, 1.248, 10.763], [-14.415, 4.993, 10.763], [-0.601, 4.369, 8.833], [-17.418, 1.872, 8.833], [-16.216, 5.618, 8.833], [-3.003, 3.121, 8.833], [-1.802, 0.624, 8.833], [-6.607, 4.369, 8.833], [-5.406, 1.872, 8.833], [-4.204, 5.618, 8.833], [-9.009, 3.121, 8.833], [-7.808, 0.624, 8.833], [-12.613, 4.369, 8.833], [-11.412, 1.872, 8.833], [-10.21, 5.618, 8.833], [-15.015, 3.121, 8.833], [-13.814, 0.624, 8.833], [0.0, 0.0, 7.044], [-16.817, 3.745, 7.044], [-15.616, 1.248, 7.044], [-2.402, 4.993, 7.044], [-1.201, 2.497, 7.044], [-6.006, 0.0, 7.044], [-4.805, 3.745, 7.044], [-3.604, 1.248, 7.044], [-8.408, 4.993, 7.044], [-7.207, 2.497, 7.044], [-12.012, 0.0, 7.044], [-10.811, 3.745, 7.044], [-9.61, 1.248, 7.044], [-14.415, 4.993, 7.044], [-13.213, 2.497, 7.044]]}}, {"contact_thickness": "6 planes", "contact_strains": [0.0298, -0.0091], "area_A2": 112.46, "weight": 0.5, "values": {"electron_barrier_eV": 0.42, "hole_barrier_eV": 2.461, "work_function_of_slab_underside_eV": 5.729, "vacuum_level_change_on_adding_sheet_eV": -0.79, "rigid_work_of_separation_J_per_m2": 0.419, "spacing_between_outer_planes_A": 3.124}, "largest_force_eV_per_A": 0.007, "structure_from_learned_potential": {"cell_A": [[0.0, 6.242, 0.0], [-18.018, 0.0, 0.0], [0.0, 0.0, 32.831]], "symbols": ["Zr", "Zr", "N", "N", "Cl", "Cl", "Zr", "Zr", "N", "N", "Cl", "Cl", "Zr", "Zr", "N", "N", "Cl", "Cl", "Zr", "Zr", "N", "N", "Cl", "Cl", "Zr", "Zr", "N", "N", "Cl", "Cl", "Zr", "Zr", "N", "N", "Cl", "Cl", "Zr", "Zr", "N", "N", "Cl", "Cl", "Zr", "Zr", "N", "N", "Cl", "Cl", "Zr", "Zr", "N", "N", "Cl", "Cl", "Zr", "Zr", "N", "N", "Cl", "Cl", "Ir", "Ir", "Ir", "Ir", "Ir", "Ir", "Ir", "Ir", "Ir", "Ir", "Ir", "Ir", "Ir", "Ir", "Ir", "Ir", "Ir", "Ir", "Ir", "Ir", "Ir", "Ir", "Ir", "Ir", "Ir", "Ir", "Ir", "Ir", "Ir", "Ir", "Ir", "Ir", "Ir", "Ir", "Ir", "Ir", "Ir", "Ir", "Ir", "Ir", "Ir", "Ir", "Ir", "Ir", "Ir", "Ir", "Ir", "Ir", "Ir", "Ir", "Ir", "Ir", "Ir", "Ir", "Ir", "Ir", "Ir", "Ir", "Ir", "Ir", "Ir", "Ir", "Ir", "Ir", "Ir", "Ir", "Ir", "Ir", "Ir", "Ir", "Ir", "Ir", "Ir", "Ir", "Ir", "Ir", "Ir", "Ir", "Ir", "Ir", "Ir", "Ir", "Ir", "Ir", "Ir", "Ir", "Ir", "Ir", "Ir", "Ir"], "positions_A": [[-15.024, 5.34, 24.019], [-13.216, 6.373, 21.413], [-15.025, 5.34, 21.834], [-13.22, 6.372, 23.567], [-15.028, 7.42, 25.822], [-15.03, 7.42, 19.545], [-16.822, 8.466, 24.015], [-15.018, 9.501, 21.404], [-16.819, 8.464, 21.831], [-15.02, 9.501, 23.561], [-16.827, 10.546, 25.818], [-16.817, 10.529, 19.54], [-11.417, 5.332, 24.031], [-9.615, 6.372, 21.422], [-11.416, 5.33, 21.853], [-9.613, 6.37, 23.576], [-11.422, 7.41, 25.83], [-11.418, 7.411, 19.596], [-13.222, 8.456, 24.026], [-11.416, 9.492, 21.42], [-13.223, 8.452, 21.843], [-11.418, 9.49, 23.574], [-13.226, 10.535, 25.827], [-13.217, 10.539, 19.592], [-7.806, 5.336, 24.029], [-6.012, 6.38, 21.411], [-7.81, 5.334, 21.851], [-6.006, 6.379, 23.564], [-7.807, 7.414, 25.828], [-7.815, 7.415, 19.599], [-9.612, 8.453, 24.032], [-7.813, 9.495, 21.418], [-9.613, 8.453, 21.855], [-7.808, 9.493, 23.571], [-9.615, 10.53, 25.831], [-9.616, 10.532, 19.589], [-4.199, 5.348, 24.014], [-2.402, 6.391, 21.393], [-4.201, 5.35, 21.83], [-2.4, 6.391, 23.551], [-4.202, 7.426, 25.817], [-4.194, 7.435, 19.541], [-6.001, 8.462, 24.022], [-4.209, 9.51, 21.4], [-6.001, 8.459, 21.84], [-4.203, 9.509, 23.556], [-6.003, 10.541, 25.823], [-6.014, 10.543, 19.589], [-0.602, 5.347, 24.011], [1.197, 6.386, 21.397], [-0.601, 5.344, 21.825], [1.196, 6.385, 23.556], [-0.607, 7.428, 25.815], [-0.6, 7.428, 19.563], [-2.401, 8.471, 24.011], [-0.601, 9.507, 21.394], [-2.404, 8.473, 21.824], [-0.602, 9.508, 23.552], [-2.404, 10.55, 25.814], [-2.403, 10.57, 19.54], [-2.399, 5.0, 16.422], [-1.2, 2.498, 16.405], [0.001, -0.004, 16.407], [-4.801, 3.745, 16.403], [-3.593, 1.251, 16.423], [-8.402, 4.997, 16.401], [-7.203, 2.501, 16.401], [-6.005, 0.001, 16.398], [-10.814, 3.741, 16.402], [-9.608, 1.249, 16.4], [-14.416, 4.992, 16.403], [-13.212, 2.493, 16.398], [-12.013, -0.006, 16.402], [-16.816, 3.738, 16.424], [-15.622, 1.246, 16.424], [-1.802, 0.624, 14.595], [-0.601, 4.369, 14.595], [-17.418, 1.872, 14.595], [-4.204, 5.618, 14.595], [-3.003, 3.121, 14.595], [-7.808, 0.624, 14.595], [-6.607, 4.369, 14.595], [-5.406, 1.872, 14.595], [-10.21, 5.618, 14.595], [-9.009, 3.121, 14.595], [-13.814, 0.624, 14.595], [-12.613, 4.369, 14.595], [-11.412, 1.872, 14.595], [-16.216, 5.618, 14.595], [-15.015, 3.121, 14.595], [-1.201, 2.497, 12.672], [0.0, 0.0, 12.672], [-16.817, 3.745, 12.672], [-3.604, 1.248, 12.672], [-2.402, 4.993, 12.672], [-7.207, 2.497, 12.672], [-6.006, 0.0, 12.672], [-4.805, 3.745, 12.672], [-9.61, 1.248, 12.672], [-8.408, 4.993, 12.672], [-13.213, 2.497, 12.672], [-12.012, 0.0, 12.672], [-10.811, 3.745, 12.672], [-15.616, 1.248, 12.672], [-14.415, 4.993, 12.672], [-0.601, 4.369, 10.73], [-17.418, 1.872, 10.73], [-16.216, 5.618, 10.73], [-3.003, 3.121, 10.73], [-1.802, 0.624, 10.73], [-6.607, 4.369, 10.73], [-5.406, 1.872, 10.73], [-4.204, 5.618, 10.73], [-9.009, 3.121, 10.73], [-7.808, 0.624, 10.73], [-12.613, 4.369, 10.73], [-11.412, 1.872, 10.73], [-10.21, 5.618, 10.73], [-15.015, 3.121, 10.73], [-13.814, 0.624, 10.73], [0.0, 0.0, 8.807], [-16.817, 3.745, 8.807], [-15.616, 1.248, 8.807], [-2.402, 4.993, 8.807], [-1.201, 2.497, 8.807], [-6.006, 0.0, 8.807], [-4.805, 3.745, 8.807], [-3.604, 1.248, 8.807], [-8.408, 4.993, 8.807], [-7.207, 2.497, 8.807], [-12.012, 0.0, 8.807], [-10.811, 3.745, 8.807], [-9.61, 1.248, 8.807], [-14.415, 4.993, 8.807], [-13.213, 2.497, 8.807], [-17.418, 1.872, 7.0], [-16.216, 5.618, 7.0], [-15.015, 3.121, 7.0], [-1.802, 0.624, 7.0], [-0.601, 4.369, 7.0], [-5.406, 1.872, 7.0], [-4.204, 5.618, 7.0], [-3.003, 3.121, 7.0], [-7.808, 0.624, 7.0], [-6.607, 4.369, 7.0], [-11.412, 1.872, 7.0], [-10.21, 5.618, 7.0], [-9.009, 3.121, 7.0], [-13.814, 0.624, 7.0], [-12.613, 4.369, 7.0]]}, "structure_after_dft": {"cell_A": [[0.0, 6.242, 0.0], [-18.018, 0.0, 0.0], [0.0, 0.0, 32.831]], "symbols": ["Zr", "Zr", "N", "N", "Cl", "Cl", "Zr", "Zr", "N", "N", "Cl", "Cl", "Zr", "Zr", "N", "N", "Cl", "Cl", "Zr", "Zr", "N", "N", "Cl", "Cl", "Zr", "Zr", "N", "N", "Cl", "Cl", "Zr", "Zr", "N", "N", "Cl", "Cl", "Zr", "Zr", "N", "N", "Cl", "Cl", "Zr", "Zr", "N", "N", "Cl", "Cl", "Zr", "Zr", "N", "N", "Cl", "Cl", "Zr", "Zr", "N", "N", "Cl", "Cl", "Ir", "Ir", "Ir", "Ir", "Ir", "Ir", "Ir", "Ir", "Ir", "Ir", "Ir", "Ir", "Ir", "Ir", "Ir", "Ir", "Ir", "Ir", "Ir", "Ir", "Ir", "Ir", "Ir", "Ir", "Ir", "Ir", "Ir", "Ir", "Ir", "Ir", "Ir", "Ir", "Ir", "Ir", "Ir", "Ir", "Ir", "Ir", "Ir", "Ir", "Ir", "Ir", "Ir", "Ir", "Ir", "Ir", "Ir", "Ir", "Ir", "Ir", "Ir", "Ir", "Ir", "Ir", "Ir", "Ir", "Ir", "Ir", "Ir", "Ir", "Ir", "Ir", "Ir", "Ir", "Ir", "Ir", "Ir", "Ir", "Ir", "Ir", "Ir", "Ir", "Ir", "Ir", "Ir", "Ir", "Ir", "Ir", "Ir", "Ir", "Ir", "Ir", "Ir", "Ir", "Ir", "Ir", "Ir", "Ir", "Ir", "Ir"], "positions_A": [[-15.02, 5.338, 23.956], [-13.214, 6.373, 21.339], [-15.022, 5.339, 21.785], [-13.217, 6.374, 23.505], [-15.02, 7.419, 25.76], [-15.026, 7.418, 19.517], [-16.82, 8.461, 23.954], [-15.016, 9.5, 21.335], [-16.819, 8.461, 21.785], [-15.018, 9.5, 23.502], [-16.821, 10.542, 25.758], [-16.819, 10.531, 19.514], [-11.415, 5.334, 23.962], [-9.613, 6.375, 21.343], [-11.414, 5.332, 21.794], [-9.612, 6.375, 23.508], [-11.416, 7.414, 25.764], [-11.415, 7.408, 19.54], [-13.218, 8.456, 23.959], [-11.415, 9.494, 21.343], [-13.219, 8.453, 21.789], [-11.416, 9.494, 23.508], [-13.219, 10.537, 25.763], [-13.222, 10.535, 19.538], [-7.808, 5.336, 23.959], [-6.009, 6.378, 21.338], [-7.809, 5.335, 21.791], [-6.007, 6.378, 23.504], [-7.807, 7.416, 25.762], [-7.809, 7.422, 19.542], [-9.612, 8.455, 23.961], [-7.809, 9.496, 21.341], [-9.613, 8.456, 21.794], [-7.808, 9.496, 23.506], [-9.611, 10.535, 25.763], [-9.612, 10.537, 19.536], [-4.203, 5.342, 23.954], [-2.402, 6.384, 21.33], [-4.202, 5.345, 21.785], [-2.401, 6.384, 23.498], [-4.202, 7.422, 25.757], [-4.195, 7.427, 19.516], [-6.004, 8.46, 23.957], [-4.206, 9.505, 21.334], [-6.003, 8.458, 21.788], [-4.204, 9.504, 23.5], [-6.004, 10.54, 25.76], [-6.002, 10.541, 19.537], [-0.602, 5.342, 23.952], [1.199, 6.382, 21.333], [-0.601, 5.34, 21.781], [1.198, 6.382, 23.5], [-0.603, 7.423, 25.757], [-0.601, 7.42, 19.525], [-2.402, 8.464, 23.952], [-0.6, 9.502, 21.332], [-2.404, 8.466, 21.781], [-0.602, 9.503, 23.498], [-2.402, 10.544, 25.756], [-2.401, 10.555, 19.515], [-2.403, 4.999, 16.414], [-1.203, 2.5, 16.399], [0.002, -0.003, 16.4], [-4.804, 3.745, 16.4], [-3.6, 1.251, 16.416], [-8.403, 4.996, 16.4], [-7.207, 2.5, 16.4], [-6.01, 0.002, 16.396], [-10.816, 3.742, 16.402], [-9.609, 1.249, 16.398], [-14.414, 4.993, 16.4], [-13.21, 2.494, 16.396], [-12.013, -0.005, 16.402], [-16.817, 3.74, 16.417], [-15.62, 1.247, 16.416], [-1.802, 0.624, 14.606], [-0.601, 4.369, 14.606], [-17.418, 1.872, 14.606], [-4.204, 5.618, 14.606], [-3.003, 3.121, 14.606], [-7.808, 0.624, 14.606], [-6.607, 4.369, 14.606], [-5.406, 1.872, 14.606], [-10.21, 5.618, 14.606], [-9.009, 3.121, 14.606], [-13.814, 0.624, 14.606], [-12.613, 4.369, 14.606], [-11.412, 1.872, 14.606], [-16.216, 5.618, 14.606], [-15.015, 3.121, 14.606], [-1.201, 2.497, 12.692], [0.0, 0.0, 12.692], [-16.817, 3.745, 12.692], [-3.604, 1.248, 12.692], [-2.402, 4.993, 12.692], [-7.207, 2.497, 12.692], [-6.006, 0.0, 12.692], [-4.805, 3.745, 12.692], [-9.61, 1.248, 12.692], [-8.408, 4.993, 12.692], [-13.213, 2.497, 12.692], [-12.012, 0.0, 12.692], [-10.811, 3.745, 12.692], [-15.616, 1.248, 12.692], [-14.415, 4.993, 12.692], [-0.601, 4.369, 10.782], [-17.418, 1.872, 10.782], [-16.216, 5.618, 10.782], [-3.003, 3.121, 10.782], [-1.802, 0.624, 10.782], [-6.607, 4.369, 10.782], [-5.406, 1.872, 10.782], [-4.204, 5.618, 10.782], [-9.009, 3.121, 10.782], [-7.808, 0.624, 10.782], [-12.613, 4.369, 10.782], [-11.412, 1.872, 10.782], [-10.21, 5.618, 10.782], [-15.015, 3.121, 10.782], [-13.814, 0.624, 10.782], [0.0, 0.0, 8.863], [-16.817, 3.745, 8.863], [-15.616, 1.248, 8.863], [-2.402, 4.993, 8.863], [-1.201, 2.497, 8.863], [-6.006, 0.0, 8.863], [-4.805, 3.745, 8.863], [-3.604, 1.248, 8.863], [-8.408, 4.993, 8.863], [-7.207, 2.497, 8.863], [-12.012, 0.0, 8.863], [-10.811, 3.745, 8.863], [-9.61, 1.248, 8.863], [-14.415, 4.993, 8.863], [-13.213, 2.497, 8.863], [-17.418, 1.872, 7.07], [-16.216, 5.618, 7.07], [-15.015, 3.121, 7.07], [-1.802, 0.624, 7.07], [-0.601, 4.369, 7.07], [-5.406, 1.872, 7.07], [-4.204, 5.618, 7.07], [-3.003, 3.121, 7.07], [-7.808, 0.624, 7.07], [-6.607, 4.369, 7.07], [-11.412, 1.872, 7.07], [-10.21, 5.618, 7.07], [-9.009, 3.121, 7.07], [-13.814, 0.624, 7.07], [-12.613, 4.369, 7.07]]}}], "run_times": ["starting structure from the learned potential PET-MAD, 2 runs (135 to 150 atoms): 62 to 80 s each on 16 vCPUs (AMD EPYC, Intel Xeon).", "r²SCAN+rVV10 relaxation in our DFT code, 2 runs (135 to 150 atoms): 871 to 1,003 s each on 60 vCPUs (AMD EPYC).", "r²SCAN+rVV10 single point in our DFT code, 2 runs (135 to 150 atoms): 259 to 333 s each on 60 vCPUs (AMD EPYC).", "r²SCAN+rVV10 single points on the whole and its two parts in our DFT code, 2 runs (135 to 150 atoms): 269 to 400 s each on 60 vCPUs (AMD EPYC)."]}